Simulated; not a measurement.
{"material": "YRh₅ on InGaP₂(001)", "family": "metallic compounds on III–V and II–VI semiconductors", "design": {"semiconductor": "InGaP2", "face": "(001)", "contact": "YRh5"}, "name": "YRh₅ on InGaP₂(001)", "semiconductor": "InGaP2", "semiconductor_face": "(001)", "contact": "YRh5", "contact_structure": "relaxed from COD 1523668", "contact_space_group": "P6/mmm", "spin": "none, so any magnetic order is left out", "terminating_element": null, "segregated_element": null, "method": "Periodic cells of alternating semiconductor and contact, each with two interfaces and its own orientation of the contact, which takes the strain. The learned potential PET-MAD chose each cell's endings and arrangement. Our DFT code then relaxed all but the semiconductor's middle in r²SCAN (PAW, 480 eV). A barrier joins r²SCAN's Fermi level to the bulk's HSE06 band edges through the electrostatic potential in that middle, with spin–orbit coupling in the valence edge. It and the interface energy are means of the cell's two interfaces. The interface energy is against the bulk semiconductor and the strained contact, whose strain energy is the learned potential's, at the chemical potentials given, which are in the middle of any range that is left free, and against the pure element for any added atoms. That with no reservoir has each cell at the potentials that favour it least, of those that the two crystals allow with the difference between the two mixed elements held as given. A relaxation has settled once its forces are under 0.12 eV/Å and the next step promises under 0.03 eV, or once they are under 0.35 eV/Å and two steps have gained under 0.03 eV.", "check_against_measurements": {"summary": "This method failed its comparison with measurements on such contacts. Against 47 published barriers of cleanly laid contacts on III–V crystals, nearly all pure metals and two on an antimony-covered face, it was 0.30 eV off (root mean square), and 0.19 eV too low on average. The difference between two contacts on one crystal was 0.22 eV off, which is worse than the 0.17 eV of predicting none, though the difference between two semiconductors under one metal did beat that. These compounds, the ordered alloys and interface energies are unchecked. So these values are this method's, and aren't known to be a real contact's.", "properties": {}}, "notes": ["every interface is clean and at 0 K; the search lets the outer 3 to 4 Å of each crystal mix, which for a reactive metal can take up most or all of the contact, as that may be only 11 Å thick", "the search is short and can miss the lowest arrangement, and the barriers have no image lowering or band bending", "the k-mesh is shifted to leave out the zone's centre, so states at a band's very edge aren't sampled; a negative barrier means that the Fermi level lies in the band, and its size is rough", "VASP supplied the band edges' small steps from the k-mesh to the true extrema, and the spin–orbit shift", "the two mixed elements' chemical potentials differ as the energies of formation of InP and GaP do, or as nearly as the contact allows", "InGaP₂ is an ordered crystal, which stands for the alloy with equal parts"], "caution": "Some of these results are doubtful; see the notes after them.", "electron_barrier_eV": 0.85, "hole_barrier_eV": 0.88, "hse06_band_gap_eV": 1.73, "interface_energy_J_per_m2": -1.34, "interface_energy_with_no_reservoir_J_per_m2": -0.96, "values_are": "means over the cells", "cells_without_a_result": 0, "barrier_standard_error_eV": 0.14, "barrier_standard_error_is": "from the 0.14 eV by which such a contact's cells usually scatter", "chemical_potentials_against_the_elements_eV": {"In": -0.35, "Ga": -0.64, "P": -0.35, "Y": -0.98, "Rh": -0.2}, "cells": [{"contact_face": "(11-20)", "contact_strains_percent": [4.3, -0.3], "area_angstrom2": 80.1, "formula": "Ga20In20P47Rh53Y12", "electron_barrier_eV": 0.85, "hole_barrier_eV": 0.88, "interface_energy_J_per_m2": -1.34, "k_mesh": [4, 4, 1], "largest_force_eV_per_angstrom": 0.1, "relaxation_settled": true, "thickest_mixed_layer_angstrom": 3.7, "contact_atoms": 65, "contact_atoms_over_3.6_angstrom_from_the_semiconductors": 25, "structure_from_the_learned_potential": {"lattice_angstrom": [[4.002, 8.004, 0.0], [-8.004, 4.002, 0.0], [-0.241, -4.974, 37.563]], "species": ["Rh", "Y", "Rh", "Rh", "Y", "Rh", "Rh", "Rh", "P", "P", "Rh", "Rh", "Rh", "P", "P", "Y", "Y", "Rh", "Rh", "Rh", "Rh", "P", "P", "P", "In", "In", "In", "In", "In", "P", "P", "P", "P", "P", "Ga", "Ga", "Ga", "Ga", "Ga", "P", "P", "P", "P", "P", "In", "In", "In", "In", "In", "P", "P", "P", "P", "P", "Ga", "Ga", "Ga", "Ga", "Ga", "P", "P", "P", "P", "P", "In", "In", "In", "In", "In", "P", "P", "P", "P", "P", "Ga", "Ga", "Ga", "Ga", "Ga", "P", "P", "P", "P", "P", "In", "In", "In", "In", "In", "P", "P", "P", "P", "P", "Ga", "Ga", "Rh", "Rh", "Ga", "Ga", "Ga", "Rh", "Rh", "Y", "Rh", "P", "P", "Rh", "Y", "Rh", "P", "P", "Rh", "Rh", "Rh", "P", "Rh", "Rh", "Rh", "Rh", "Rh", "Y", "Rh", "Y", "Rh", "Rh", "Rh", "Rh", "Y", "Y", "Rh", "Rh", "Rh", "Rh", "Rh", "Rh", "Rh", "Rh", "Rh", "Rh", "Y", "Y", "Rh", "Rh", "Rh", "Rh", "Rh", "Rh", "Rh", "Rh", "Rh", "Rh"], "cartesian_positions_angstrom": [[0.478, 8.986, -15.321], [3.139, 7.292, -15.287], [-4.262, 6.153, -15.385], [-2.099, 10.107, -15.04], [0.746, 2.836, -15.233], [-3.932, 3.582, -14.98], [-1.617, 4.857, -14.745], [-1.929, 7.55, -14.713], [-4.704, 8.243, -14.635], [0.366, 7.175, -14.022], [-1.736, 2.326, -13.598], [-6.309, 4.192, -13.535], [1.422, 5.176, -13.546], [-0.296, 0.746, -12.784], [-0.802, 4.22, -12.762], [-0.486, 9.742, -12.723], [-3.764, 5.869, -12.752], [-3.801, 8.938, -12.74], [1.783, 7.823, -12.205], [0.761, 2.718, -12.264], [-0.861, 6.398, -12.274], [-5.656, 8.3, -11.578], [-5.414, 4.001, -11.378], [-2.207, 8.051, -11.35], [-1.996, 1.384, -10.069], [1.9, 6.27, -10.006], [-6.048, 5.982, -9.886], [-1.949, 5.984, -9.78], [-2.022, 10.088, -9.715], [-0.087, 1.982, -8.41], [-3.896, 1.994, -8.362], [-4.102, 10.06, -8.338], [-4.024, 6.01, -8.332], [0.047, 6.01, -8.27], [-3.98, 3.999, -7.03], [-4.01, 8.038, -7.037], [0.004, 0.021, -7.015], [-0.009, 3.978, -7.037], [0.006, 8.03, -6.99], [-5.99, 3.999, -5.728], [1.994, 3.987, -5.729], [2.013, 8.01, -5.701], [-1.993, 4.002, -5.718], [-2.01, 8.015, -5.722], [-2.001, 10.005, -4.164], [-6.003, 6.003, -4.164], [2.001, 6.003, -4.164], [-2.001, 2.001, -4.164], [-2.001, 6.003, -4.164], [0.0, 10.005, -2.616], [-4.002, 6.003, -2.616], [-4.002, 10.005, -2.616], [0.0, 2.001, -2.616], [0.0, 6.003, -2.616], [-4.002, 4.002, -1.308], [-4.002, 8.004, -1.308], [0.0, 0.0, -1.308], [0.0, 4.002, -1.308], [0.0, 8.004, -1.308], [-6.003, 4.002, 0.0], [2.001, 4.002, 0.0], [2.001, 8.004, 0.0], [-2.001, 4.002, 0.0], [-2.001, 8.004, 0.0], [-2.001, 10.005, 1.549], [-6.003, 6.003, 1.549], [2.001, 6.003, 1.549], [-2.001, 2.001, 1.549], [-2.001, 6.003, 1.549], [0.0, 10.005, 3.098], [-4.002, 6.003, 3.098], [-4.002, 10.005, 3.098], [0.0, 2.001, 3.098], [0.0, 6.003, 3.098], [-4.002, 4.002, 4.406], [-4.002, 8.004, 4.406], [0.0, 0.0, 4.406], [0.0, 4.002, 4.406], [0.0, 8.004, 4.406], [-6.003, 3.94, 5.744], [1.994, 3.944, 5.687], [2.008, 8.005, 5.716], [-1.998, 3.972, 5.714], [-1.997, 8.122, 5.709], [-2.015, 6.072, 7.127], [-6.044, 5.958, 7.254], [2.023, 5.946, 7.195], [-2.047, 1.977, 7.32], [-1.78, 10.026, 7.46], [-0.017, 6.079, 8.695], [-3.998, 5.843, 8.75], [-4.009, 10.11, 8.788], [0.022, 1.949, 8.988], [-3.807, 1.957, 9.177], [-3.811, 7.956, 9.68], [-0.924, 4.09, 9.614], [0.502, 7.762, 10.273], [-3.424, 4.15, 10.339], [3.0, 8.093, 10.274], [-5.908, 4.712, 10.631], [-1.82, 7.078, 10.881], [-4.831, 9.628, 11.117], [0.322, 2.478, 11.418], [-1.12, 9.956, 11.754], [-0.66, 5.139, 11.907], [-2.083, 3.283, 11.975], [1.519, 4.294, 11.928], [-7.46, 3.825, 12.23], [-4.296, 6.436, 12.46], [-2.012, 1.072, 12.464], [0.248, 7.47, 12.53], [-3.768, 9.802, 13.137], [-1.768, 7.431, 13.499], [1.622, 5.998, 13.455], [-3.698, 3.516, 13.496], [-0.083, 1.468, 13.765], [1.413, 3.278, 14.023], [-5.951, 4.635, 14.499], [-1.879, 9.938, 14.564], [-4.172, 8.426, 14.804], [3.517, 7.322, 14.812], [-1.039, 4.622, 14.894], [-3.668, 5.844, 15.011], [0.799, 8.757, 15.115], [-4.215, 3.478, 16.025], [-2.117, 7.701, 16.129], [-0.074, 1.699, 16.04], [1.816, 5.416, 16.042], [-3.008, 10.666, 17.233], [-5.361, 6.451, 17.246], [-0.479, 9.256, 17.56], [-2.47, 5.276, 17.325], [2.384, 7.83, 17.272], [0.151, 3.946, 17.45], [-2.118, 2.554, 17.391], [-0.079, 6.631, 17.326], [-0.127, 1.596, 18.708], [1.894, 5.596, 18.612], [-4.192, 3.646, 18.524], [-2.102, 7.572, 18.68], [1.146, 8.676, 19.891], [-1.068, 4.838, 19.846], [3.689, 7.187, 19.793], [1.481, 3.285, 19.959], [-1.798, 9.921, 19.866], [-3.819, 5.919, 19.741], [-6.109, 4.584, 19.937], [-4.178, 8.513, 19.833], [-3.842, 3.593, 21.038], [-2.23, 7.442, 21.289], [-0.072, 1.377, 21.383], [1.866, 5.757, 21.182]]}, "structure_relaxed_in_r2scan": {"lattice_angstrom": [[4.002, 8.004, 0.0], [-8.004, 4.002, 0.0], [-0.236, -4.953, 37.525]], "species": ["Rh", "Y", "Rh", "Rh", "Y", "Rh", "Rh", "Rh", "P", "P", "Rh", "Rh", "Rh", "P", "P", "Y", "Y", "Rh", "Rh", "Rh", "Rh", "P", "P", "P", "In", "In", "In", "In", "In", "P", "P", "P", "P", "P", "Ga", "Ga", "Ga", "Ga", "Ga", "P", "P", "P", "P", "P", "In", "In", "In", "In", "In", "P", "P", "P", "P", "P", "Ga", "Ga", "Ga", "Ga", "Ga", "P", "P", "P", "P", "P", "In", "In", "In", "In", "In", "P", "P", "P", "P", "P", "Ga", "Ga", "Ga", "Ga", "Ga", "P", "P", "P", "P", "P", "In", "In", "In", "In", "In", "P", "P", "P", "P", "P", "Ga", "Ga", "Rh", "Rh", "Ga", "Ga", "Ga", "Rh", "Rh", "Y", "Rh", "P", "P", "Rh", "Y", "Rh", "P", "P", "Rh", "Rh", "Rh", "P", "Rh", "Rh", "Rh", "Rh", "Rh", "Y", "Rh", "Y", "Rh", "Rh", "Rh", "Rh", "Y", "Y", "Rh", "Rh", "Rh", "Rh", "Rh", "Rh", "Rh", "Rh", "Rh", "Rh", "Y", "Y", "Rh", "Rh", "Rh", "Rh", "Rh", "Rh", "Rh", "Rh", "Rh", "Rh"], "cartesian_positions_angstrom": [[0.457, 8.981, -15.319], [3.11, 7.335, -15.291], [-4.374, 6.153, -15.328], [-2.219, 10.141, -15.092], [0.752, 2.926, -15.222], [-3.968, 3.575, -14.991], [-1.612, 4.836, -14.703], [-1.982, 7.563, -14.704], [-4.623, 8.288, -14.63], [0.345, 7.197, -14.028], [-1.752, 2.329, -13.613], [-6.287, 4.324, -13.608], [1.426, 5.202, -13.512], [-0.301, 0.747, -12.787], [-0.873, 4.233, -12.698], [-0.584, 9.752, -12.773], [-3.739, 5.853, -12.727], [-3.896, 8.899, -12.66], [1.767, 7.845, -12.214], [0.688, 2.727, -12.25], [-0.843, 6.424, -12.259], [-5.714, 8.224, -11.521], [-5.413, 4.015, -11.411], [-2.225, 8.064, -11.319], [-2.002, 1.403, -10.083], [1.918, 6.274, -10.037], [-6.049, 5.967, -9.875], [-1.912, 6.015, -9.753], [-2.03, 10.112, -9.733], [-0.091, 1.975, -8.399], [-3.91, 1.996, -8.369], [-4.104, 10.055, -8.342], [-4.008, 6.001, -8.34], [0.082, 5.999, -8.26], [-3.976, 3.992, -7.032], [-4.003, 8.035, -7.047], [0.001, 0.012, -7.016], [-0.004, 3.968, -7.035], [0.006, 8.03, -6.999], [-5.99, 4.001, -5.727], [2.001, 3.987, -5.729], [2.009, 8.01, -5.698], [-1.991, 4.002, -5.714], [-2.009, 8.013, -5.723], [-2.001, 10.005, -4.164], [-6.003, 6.003, -4.164], [2.001, 6.003, -4.164], [-2.001, 2.001, -4.164], [-2.001, 6.003, -4.164], [0.0, 10.005, -2.616], [-4.002, 6.003, -2.616], [-4.002, 10.005, -2.616], [0.0, 2.001, -2.616], [0.0, 6.003, -2.616], [-4.002, 4.002, -1.308], [-4.002, 8.004, -1.308], [0.0, 0.0, -1.308], [0.0, 4.002, -1.308], [0.0, 8.004, -1.308], [-6.003, 4.002, 0.0], [2.001, 4.002, 0.0], [2.001, 8.004, 0.0], [-2.001, 4.002, 0.0], [-2.001, 8.004, 0.0], [-2.001, 10.005, 1.549], [-6.003, 6.003, 1.549], [2.001, 6.003, 1.549], [-2.001, 2.001, 1.549], [-2.001, 6.003, 1.549], [0.0, 10.005, 3.098], [-4.002, 6.003, 3.098], [-4.002, 10.005, 3.098], [0.0, 2.001, 3.098], [0.0, 6.003, 3.098], [-4.002, 4.002, 4.406], [-4.002, 8.004, 4.406], [0.0, 0.0, 4.406], [0.0, 4.002, 4.406], [0.0, 8.004, 4.406], [-5.993, 3.956, 5.735], [2.001, 3.951, 5.692], [2.008, 8.02, 5.705], [-1.995, 3.975, 5.724], [-1.993, 8.108, 5.734], [-2.001, 6.055, 7.17], [-5.948, 5.965, 7.259], [2.023, 5.972, 7.182], [-1.993, 1.975, 7.33], [-1.744, 10.05, 7.452], [0.002, 6.004, 8.736], [-3.965, 5.883, 8.82], [-4.011, 10.099, 8.775], [0.114, 1.957, 8.914], [-3.762, 1.999, 9.148], [-3.594, 7.994, 9.75], [-0.8, 3.995, 9.703], [0.77, 7.765, 10.103], [-3.26, 4.115, 10.384], [3.396, 8.067, 10.241], [-5.559, 4.706, 10.888], [-1.582, 6.706, 10.803], [-4.852, 9.646, 11.143], [0.571, 2.307, 11.366], [-1.217, 9.677, 11.573], [-0.84, 4.718, 12.152], [-2.371, 3.026, 12.152], [1.454, 4.285, 11.823], [-7.155, 3.729, 12.376], [-4.109, 6.745, 12.471], [-1.77, 0.899, 12.346], [0.443, 7.464, 12.302], [-3.933, 9.824, 13.193], [-1.447, 7.313, 13.457], [1.548, 5.947, 13.421], [-4.163, 3.798, 13.179], [-0.014, 1.432, 13.78], [1.306, 3.299, 13.94], [-6.063, 4.739, 14.82], [-1.936, 9.945, 14.414], [-4.212, 8.472, 14.875], [3.406, 7.362, 14.811], [-1.128, 4.596, 15.03], [-3.743, 5.923, 14.991], [0.779, 8.868, 14.952], [-4.14, 3.454, 15.902], [-2.042, 7.758, 16.007], [-0.219, 1.753, 16.026], [1.726, 5.387, 16.038], [-3.099, 10.612, 17.192], [-5.426, 6.48, 17.285], [-0.432, 9.235, 17.515], [-2.616, 5.303, 17.301], [2.21, 7.891, 17.197], [0.157, 3.924, 17.539], [-2.162, 2.658, 17.478], [-0.162, 6.607, 17.321], [-0.215, 1.536, 18.688], [1.836, 5.715, 18.625], [-4.359, 3.664, 18.418], [-2.262, 7.634, 18.539], [1.093, 8.665, 19.914], [-1.102, 4.985, 19.828], [3.663, 7.188, 19.82], [1.378, 3.327, 19.908], [-1.86, 9.92, 19.784], [-3.843, 5.91, 19.699], [-6.142, 4.63, 19.968], [-4.26, 8.513, 19.822], [-3.905, 3.557, 20.936], [-2.261, 7.493, 21.192], [-0.129, 1.4, 21.374], [1.839, 5.795, 21.182]]}}], "notes_on_the_results": {"notes": ["in cell 1 the two interfaces together are rich in the semiconductor's anions, as the search could choose among a face's endings and add atoms; a real contact with fewer to draw on could have another barrier", "in its cell the two crystals have mixed, so the interface isn't abrupt: the barrier there is that of the mixed layer found, and not of the contact's own crystal and face, and the interface energy includes the heat of that reaction, as far as this thin cell and short search let it go", "the search could add or remove atoms at the chemical potentials given, as if from a reservoir, and the interface energy includes what that gained; had the two crystals been their only source, with pure elements left over or the alloy's proportions shifted, the same cells would give −0.96 J/m², or less if those elements reacted in turn", "along (001) this ordered alloy is a stack of pure planes, and the search tried only three of each face's four endings, so which parent compound's layer meets the contact, and a surplus of up to a plane, may come from that limit or from only a slight preference"]}, "run_times": ["structure search with the learned potential PET-MAD (152 atoms): 557 s on 16 vCPUs (AMD EPYC).", "r²SCAN relaxation in our DFT code (152 atoms): 572 s on 16 vCPUs (AMD EPYC).", "r²SCAN single point in our DFT code (152 atoms): 1,525 s on 16 vCPUs (AMD EPYC)."]}